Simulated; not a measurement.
{"formula": "NaBaAuSnS4", "space_group": "I-4", "property": "relaxed structure and formation energy", "method": {"name": "r²SCAN+rVV10", "program": "dft"}, "notes": ["A learned potential took the relaxation's first steps, and DFT finished it. No distortion of lower symmetry was looked for, except any that an order of spins or orbitals brings, so the crystal may be unstable against one.", "The values with spin–orbit coupling rest on a further run, with no atom moved. All the others leave it out.", "The hull is built from a list of measured and predicted phases of these elements, in the same method. Most of those were relaxed by a learned potential and then loosely by DFT, which in a few left the potential's cell as it was.", "In our tests the cohesive energies of 22 transition metals missed by 0.4 eV per atom on average, and a compound carries its elements' errors in proportion.", "Our list of phases has no other structure of this formula, so none was compared."], "caution": "Some of these results are doubtful; see the notes after them.", "structure": {"cell": {"a": 7.066, "c": 8.054}, "sites": [["Na", "2a", 0, 0, 0], ["Ba", "2c", 0, 0.5, 0.25], ["Au", "2b", 0, 0, 0.5], ["Sn", "2d", 0, 0.5, 0.75], ["S", "8g", 0.1886, 0.2919, 0.5815]], "relaxed_in": "r²SCAN+rVV10", "before_relaxation": {"source": "a calculated one from the Open Quantum Materials Database", "space_group": "I-4", "cell": {"a": 7.136, "c": 8.208}, "sites": [["Na", "2a", 0, 0, 0], ["Ba", "2c", 0, 0.5, 0.25], ["Au", "2b", 0, 0, 0.5], ["Sn", "2d", 0, 0.5, 0.75], ["S", "8g", 0.1875, 0.293, 0.5804]]}}, "values": {"formation_energy_eV_per_atom": -1.079, "energy_above_hull_meV_per_atom": 79, "cohesive_energy_eV_per_atom": 3.95, "band_gap_eV": 0.8, "gap_is_direct": false, "least_direct_gap_eV": 1.36, "density_g_per_cm3": 4.99, "volume_Å3_per_atom": 25.14, "magnetic_order": "none", "formation_energy_with_spin_orbit_eV_per_atom": -1.072, "band_gap_with_spin_orbit_eV": 0.77, "least_direct_gap_with_spin_orbit_eV": 1.31, "dimensions_of_bonding": 3, "is_polar": false, "nearest_neighbours_Å": {"Sn–S": 2.4, "Au–S": 2.54, "Na–S": 2.73, "Ba–S": 3.31}, "neighbours": {"Na": "4 S at 2.73 Å [NaS₄, with angles of 93 and 152°]", "Ba": "8 S (4 at 3.31 and 4 at 3.33 Å) [BaS₈ triangular dodecahedron]", "Au": "4 S at 2.54 Å [AuS₄, with angles of 94 and 150°]", "Sn": "4 S at 2.40 Å [SnS₄ tetrahedron]", "S": "1 Sn at 2.40 Å, 1 Au at 2.54 Å, 1 Na at 2.73 Å and 2 Ba at 3.31 and 3.33 Å"}, "lowest_mixture_of_other_formulas": [{"formula": "Na2SnS3", "space_group": "C2/c", "share_of_atoms": 0.375, "formation_energy_eV_per_atom": -1.053, "structure_is_by_analogy": true}, {"formula": "BaAu2SnS4", "space_group": "C222_1", "share_of_atoms": 0.25, "formation_energy_eV_per_atom": -0.891, "structure_is_from": "OQMD"}, {"formula": "Ba2SnS4", "space_group": "P2_1/c", "share_of_atoms": 0.219, "formation_energy_eV_per_atom": -1.707, "structure_is_from": "the Materials Project"}, {"formula": "BaAu2S2", "space_group": "I4_1/amd", "share_of_atoms": 0.156, "formation_energy_eV_per_atom": -1.066}], "energy_above_that_mixture_meV_per_atom": 79}, "notes_on_the_results": {"notes": ["Through its 4 S, Na shares edges with 4 Ba, and corners with 4 Au and 4 Sn. Through its 8 S, Ba shares edges with 4 Na, 4 Au and 2 Sn, and corners with 8 Ba and 4 Sn. Through its 4 S, Au shares edges with 4 Ba, and corners with 4 Na and 4 Sn. Through its 4 S, Sn shares edges with 2 Ba, and corners with 4 Na, 4 Ba and 4 Au.", "The formation energy is relative to bcc Na, bcc Ba, fcc Au, grey Sn and orthorhombic S₈.", "No moments survive from a start with parallel spins.", "The band gap is indirect, from the zone-boundary point k = (0, 0, 1) to Γ. The least direct gap lies at Γ. Here k is in the reciprocal axes of the conventional cell.", "At its size, the gap in r²SCAN+rVV10 is typically 20 to 40% too narrow, by our tests, and can be under half the real one."], "on_the_method": {"known_error": "On compounds with a large volume per atom in our tests, it missed measured formation enthalpies by 0.06 eV per atom and volumes by 1.7% on average. Its competing phases and elements may have used any of our builds. Put on one zero, their energies agreed within 0.13 meV per atom in nine of ten, but about one magnetic run in fifty ended in another state."}}, "run_times": {"relaxation_and_ground_state": ["The learned potential PET-MAD, first guess at the structure, which DFT may not use (8 atoms): 9 s on 4 vCPUs (AMD EPYC).", "r²SCAN+rVV10 single point, 4 runs (8 atoms): from 4 s (4×4×4 k-mesh) to 19 s (4×4×4 k-mesh, spin-polarised) on 4 vCPUs, summing to 38 s.", "r²SCAN+rVV10 relaxation (8 atoms, 96 k-points, 6 steps): 15 s on 16 vCPUs (Intel Xeon).", "r²SCAN+rVV10 single point with band energies (8 atoms, 5×5×5 k-mesh, bands at 87 k-points): 4 s on 16 vCPUs (AMD EPYC).", "r²SCAN+rVV10 single point with band energies (8 atoms, 5×5×5 k-mesh, bands at 6 k-points): 5 s on 4 vCPUs (AMD EPYC).", "r²SCAN+rVV10+SOC single point with band energies (8 atoms, 4×4×4 k-mesh, bands at 10 k-points): 5 s on 16 vCPUs (AMD EPYC).", "Together these used 9.9 vCPU-minutes."]}}